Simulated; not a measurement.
{"formula": "C12H8MnN10", "space_group": "P-1", "property": "refractive index and optical absorption", "method": {"name": "r²SCAN+rVV10 by independent particles, moved to HSE06's gap, without excitons, local fields, phonons or spin–orbit coupling", "program": "dft", "known_error": "We have no test on magnets, and in our tests on 54 other crystals with direct gaps over 1.2 eV, it missed the refractive index measured below the gap by 3% on average."}, "notes": ["The onsets share the error of HSE06's gap. We have no test on such magnets, and in our tests on 44 magnetic insulators of 3d metals HSE06 missed the measured gap by 0.7 eV on average.", "The remaining notes are on the crystal's structure and ground state.", "Without a U, the gap in r²SCAN+rVV10 of a compound with moments on an open d shell can be several times too narrow.", "r²SCAN+rVV10 can choose the wrong magnetic order, or give one to a crystal that really has none."], "caution": "Some of these results are doubtful; see the notes after them.", "structure": {"cell": {"a": 6.256, "b": 7.236, "c": 8.351, "alpha": 86.47, "beta": 68.04, "gamma": 88.79}, "sites": [["Mn", "1a", 0, 0, 0], ["C", "2i", 0.0839, 0.7362, 0.5376], ["C", "2i", 0.1158, 0.2818, 0.4974], ["C", "2i", 0.2373, 0.8937, 0.2628], ["C", "2i", 0.2685, 0.826, 0.4123], ["C", "2i", 0.3015, 0.3707, 0.9254], ["C", "2i", 0.3462, 0.6806, 0.85], ["N", "2i", 0.0406, 0.8742, 0.2389], ["N", "2i", 0.1377, 0.2152, 0.642], ["N", "2i", 0.2169, 0.2329, 1.0017], ["N", "2i", 0.3022, 0.8391, 0.8501], ["N", "2i", 0.415, 0.5115, 0.8333], ["H", "2i", 0.0892, 0.6818, 0.6597], ["H", "2i", 0.2656, 0.3543, 0.4057], ["H", "2i", 0.3725, 0.9685, 0.1591], ["H", "2i", 0.4329, 0.8446, 0.4252]], "relaxed_in": "r²SCAN+rVV10", "starting_structure": "a measured one from the Crystallography Open Database"}, "values": {"refractive_index_at_long_wavelengths": 1.74, "electronic_permittivity": 3.04, "refractive_index_at_589_nm": 1.78, "refractive_index_at_589_nm_by_polarisation": {"at 35° from c": 1.62, "at 8° from a": 1.72, "at 30° from b": 1.98}, "birefringence_at_long_wavelengths": 0.329, "birefringence_at_589_nm": 0.352, "abbe_number": 30, "onset_of_direct_absorption_at_1_per_μm_eV": 3.55, "onset_above_band_gap_eV": 0.49, "onset_of_direct_absorption_at_10_per_μm_eV": 5.55, "direct_absorption_at_589_nm_per_μm": 0, "efficiency_of_an_ideal_solar_cell_0.5_μm_thick_by_direct_absorption_percent": 1.1}, "ground_state": {"method": "r²SCAN+rVV10", "program": "dft", "energy_above_hull_meV_per_atom": 323, "magnetic_order": "antiferromagnetic"}, "notes_on_the_results": {"notes": ["Every transition is moved up by 1.61 eV, which makes the least direct gap 3.14 eV, as in HSE06. The band gap in HSE06 is 3.07 eV, and without phonons nothing is absorbed between the two.", "The transition across r²SCAN+rVV10's least direct gap is forbidden or nearly so: its Kane energy 2|p|²/m is under 0.01 eV. No transition at that point up to 3.0 eV higher has a mean Kane energy of 1 eV.", "Direct absorption that is under 1 per μm, but can still matter in a thick piece, begins at the least direct gap of 3.14 eV.", "Some polarisation reaches 1 per μm at 3.17 eV, but from 3.69 to 3.91 eV none does, and only at 4.78 eV do they all. The first polarisation lies at 3° from b and the last nearly perpendicular to the bc plane, 87° apart. In between, the strongest absorption falls back to 0.00 per μm, at 4.20 eV.", "Up to 10 eV, the mean ε₂, smoothed, has peaks of 4.5 at 7.0 eV and 5.6 at 7.5 eV.", "Sunlight (AM1.5G) offers 1.5 mA/cm² above the band gap of 3.07 eV, of which a film 500 nm thick on a mirror, with no reflection at its front, absorbs 0.4 by direct transitions. With only the radiative loss of a perfect absorber with that gap, a film's efficiency would be 1.1%. That is as uncertain as the absorption near the edge.", "The shift exceeds the gap that it corrects, so the strength of the absorption near the edge is uncertain. Where that absorption is strong, the index is uncertain too, even at long wavelengths. In a magnet one shift for all transitions is crude, and those within an ion's own shell, which colour many such crystals, are missing. Local fields would lower the index and the absorption most for light polarised perpendicular to its chains.", "A weaker band lies below the main absorption, and the onset at 1 per μm may be either's.", "The remaining notes are on the crystal's structure and ground state.", "The crystal's relaxation moved far from the starting structure.", "Its volume ends 10% smaller and its cell's c ends 8% shorter than in the measured structure from which it began. The calculation leaves out thermal and zero-point expansion."]}, "run_times": {"this_property": ["HSE06 single point with band energies (62 atoms, 16 k-points, bands at 4 k-points, spin-polarised): 55 s on 32 vCPUs (AMD EPYC).", "r²SCAN+rVV10 single point with independent-particle optics, 2 runs (62 atoms, 72 k-points, spin-polarised): 2.0 min (1 k-point for the optics, 93 empty bands) and 87 min (171 empty bands) on 16 vCPUs (AMD EPYC).", "Together these used 24 vCPU-hours."]}}